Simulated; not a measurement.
{"formula": "Na5FeF8", "space_group": "Cmmm", "property": "magnetic ground state among collinear orders", "method": {"name": "r²SCAN+U (U = 2.5 eV on Fe)", "program": "dft", "known_error": "On oxides and halides with a U in our tests, it told rightly whether a magnet has a net moment or is an antiferromagnet in 158 of 184, missed measured ordered moments by 0.3 μB on average, and gave an order to 10 of 11 that really have none. Its competing phases and elements may have used any of our builds. Put on one zero, their energies agreed within 0.13 meV per atom in nine of ten, but about one magnetic run in fifty ended in another state."}, "notes": ["The moments are spins alone, and a site's is that within a sphere whose radius is about 0.4 of its atom's shortest bond.", "A label such as F2 counts that element's sites, in the structure's order.", "In our tests on five chlorides and bromides, the gap in r²SCAN with a U was up to 1.5 eV too narrow. We have tested no fluoride, whose gap may be several eV too narrow."], "caution": "Some of these results are doubtful; see the notes after them.", "structure": {"cell": {"a": 6.497, "b": 9.233, "c": 6.544}, "sites": [["Na", "2a", 0, 0, 0], ["Na", "8m", 0.25, 0.25, 0.2403], ["Fe", "2d", 0, 0, 0.5], ["F", "4i", 0, 0.2364, 0], ["F", "4j", 0, 0.2129, 0.5], ["F", "8o", 0.2048, 0, 0.2856]], "relaxed_in": "r²SCAN+U (U = 2.5 eV on Fe)", "starting_structure": "a calculated one, made by putting other elements into a structure from the Materials Project or the Crystallography Open Database and relaxing it with the learned potential PET-OMat"}, "values": {"magnetic_order": "ferromagnetic", "kind_of_order_is_decided_in_this_method": false, "net_moment_μB_per_formula_unit": 5.0, "magnetisation_T": 0.3, "site_moments_μB": {"Fe": 4.08, "F2": 0.08, "F3": 0.1}, "list_of_orders": [{"order": "spins opposed in half of the Fe–Fe pairs at 5.65 Å and all at 6.54 Å", "energy_meV_per_magnetic_atom": -0.1}, {"order": "spins opposed in none of the Fe–Fe pairs at 5.65 Å and all at 6.54 Å", "energy_meV_per_magnetic_atom": -0.1}, {"order": "spins opposed in all of the Fe–Fe pairs at 5.65 Å and all at 6.54 Å", "energy_meV_per_magnetic_atom": 0.0}, {"order": "spins opposed in half of the Fe–Fe pairs at 5.65 Å and none at 6.54 Å", "energy_meV_per_magnetic_atom": 0.0}, {"order": "parallel spins", "energy_meV_per_magnetic_atom": 0}]}, "ground_state": {"method": "r²SCAN+U", "program": "dft", "energy_above_hull_meV_per_atom": 39}, "notes_on_the_results": {"notes": ["By their coarse meshes of k-points, the list's energies can be several meV off.", "The lowest orders that were compared lie within 1 meV per magnetic atom of each other, so in this method the crystal would order only below about 10 K, if at all, unless other pairs of spins couple more strongly.", "The magnetic order is undecided, since the lowest states are too close to rank with confidence. One of them has opposed spins and no net moment, and the values are for another.", "No state is clearly lower than this one, of those found from seven collinear starts. The list's distances and energies, per Fe, are from rougher runs with fewer k-points, on the structure relaxed from parallel spins. With the full k-points, and relaxed only where that promised a gain, the best other state lies 0.1 meV per Fe lower. That is so slight that parallel spins are shown by convention. The gap depends on the order: in r²SCAN+U and on the same k-points, another state, with opposed spins and no net moment, has a gap that is 0.05 eV wider. The list leaves out further states, from 0.0 up."]}}